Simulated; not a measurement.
{"formula": "CaAgAsO4", "space_group": "Cmcm", "property": "Seebeck coefficient against doping and temperature", "of": {"carriers": "electrons"}, "method": {"name": "Boltzmann equation at a constant relaxation time, on r²SCAN's bands with spin–orbit coupling", "program": "The DFT code and BoltzTraP2 26.3.1", "known_error": "In our only tests with gaps over 1 eV in r²SCAN, on three oxides and TiCoSb, whose gaps reach 2.2 eV, it fell short of all 14 measured coefficients, typically by a third."}, "notes": ["BoltzTraP2 interpolated the bands from 196 k-points that symmetry leaves distinct, and misses further points near the edges by about 1 meV.", "Each mass is that of one parabolic band with as many electrons and the same conductivity or Seebeck coefficient.", "The values without an axis are for grains of all orientations side by side.", "While one sign of carrier conducts, the coefficient depends on how the relaxation time changes with energy, and not on its length. The second set of values has scattering in proportion to the density of states, which in doped crystals missed measurements by more, nearly always falling short, and sometimes had the wrong sign.", "The highest power factor is sought among the dopings of 10¹⁷ to 10²¹ per cm³ that give the coefficient the carriers' own sign, and leave the Fermi level within 0.5 eV of the gap.", "Doping only moves the Fermi level in the static crystal's bands, which is crude at 10²¹ per cm³. Phonon drag and polarons are left out, and whether the crystal can be so doped or so heated isn't calculated.", "The remaining notes are on the crystal's structure and ground state.", "r²SCAN puts Cu's and Ag's filled d levels too high, so such a compound's gap is typically 0.8 to 1.5 eV too narrow, and can close."], "caution": "Some of these results are doubtful; see the notes after them.", "values": {"net_doping_per_cm3": [1e+18, 1e+19, 1e+20, 1e+21], "seebeck_coefficient_microvolt_per_K": {"300 K": [-373, -185, -55, null], "600 K": [-463, -268, -103, null], "900 K": [-516, -320, -142, null]}, "seebeck_coefficient_with_scattering_by_density_of_states_microvolt_per_K": {"300 K": [-324, -144, -34, null], "600 K": [-414, -222, -69, null], "900 K": [-466, -271, -100, null]}, "seebeck_coefficient_by_axis_microvolt_per_K": {"a": {"300 K": [-373, -185, -55, null], "600 K": [-463, -269, -104, null], "900 K": [-517, -321, -143, null]}, "b": {"300 K": [-373, -185, -55, null], "600 K": [-463, -269, -104, null], "900 K": [-517, -321, -142, null]}, "c": {"300 K": [-372, -185, -55, null], "600 K": [-462, -268, -103, null], "900 K": [-516, -320, -141, null]}}, "conductivity_over_relaxation_time_1e18_per_ohm_m_s": {"300 K": [0.072, 0.72, 6.8, null], "600 K": [0.07, 0.7, 6.7, null], "900 K": [0.068, 0.68, 6.5, null]}, "conductivity_over_relaxation_time_by_axis_1e18_per_ohm_m_s": {"a": {"300 K": [0.058, 0.57, 5.4, null], "600 K": [0.056, 0.56, 5.3, null], "900 K": [0.054, 0.54, 5.2, null]}, "b": {"300 K": [0.067, 0.66, 6.3, null], "600 K": [0.065, 0.65, 6.2, null], "900 K": [0.063, 0.63, 6.1, null]}, "c": {"300 K": [0.093, 0.92, 8.6, null], "600 K": [0.09, 0.89, 8.5, null], "900 K": [0.087, 0.86, 8.3, null]}}, "fermi_level_above_the_conduction_band_bottom_eV": {"300 K": [-0.05, 0.03, 0.19, null], "600 K": [-0.15, -0.02, 0.18, null], "900 K": [-0.27, -0.09, 0.16, null]}, "conductivity_mass_in_electron_masses": {"300 K": [0.39, 0.39, 0.42, null], "600 K": [0.4, 0.4, 0.42, null], "900 K": [0.41, 0.42, 0.43, null]}, "seebeck_mass_in_electron_masses": {"300 K": [0.39, 0.39, 0.4, null], "600 K": [0.39, 0.39, 0.4, null], "900 K": [0.4, 0.4, 0.41, null]}, "highest_power_factor_over_relaxation_time_1e10_W_per_m_K2_s": {"300 K": 2.6, "600 K": 7.3, "900 K": 13}, "doping_at_that_power_factor_per_cm3": {"300 K": 2e+19, "600 K": 6e+19, "900 K": 1e+20}, "seebeck_coefficient_at_that_power_factor_microvolt_per_K": {"300 K": -134, "600 K": -133, "900 K": -134}, "gap_of_these_bands_eV": 1.89}, "structure": {"cell": {"a": 5.834, "b": 9.414, "c": 7.067}, "sites": [["Ag", "4c", 0, 0.3139, 0.25], ["Ca", "4a", 0, 0, 0], ["As", "4c", 0, 0.6531, 0.25], ["O", "8f", 0, 0.2415, 0.5581], ["O", "8g", 0.2337, 0.5437, 0.25]], "relaxed_in": "r²SCAN", "starting_structure": "a calculated one from the Materials Project"}, "ground_state": {"method": "r²SCAN", "program": "dft", "energy_above_hull_meV_per_atom": 0, "magnetic_order": "none"}, "notes_on_the_results": {"notes": ["The bands have a gap of 1.89 eV, against a gap of 1.91 eV without spin–orbit coupling.", "Within 0.3 eV of their bottom, the conduction bands have minima at Γ (one valley).", "A null Seebeck coefficient at one doping is where the Fermi level would lie over 0.5 eV beyond the gap, which wasn't calculated."]}, "run_times": {"this_property": ["r²SCAN+SOC single point with band energies, 3 runs (14 atoms, 48 k-points): from 14 s (bands at 42 k-points) to 37 s (bands at 144 k-points) on 16 vCPUs (AMD EPYC), summing to 65 s.", "BoltzTraP2, band interpolation and Boltzmann transport (14 atoms, 7 bands, 196 irreducible k-points): 4 s on 4 vCPUs (AMD EPYC).", "BoltzTraP2, band interpolation and search for valleys (14 atoms, 7 bands, 196 irreducible k-points): 2 s on 4 vCPUs (AMD EPYC).", "Together these used 18 vCPU-minutes."]}}